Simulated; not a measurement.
{"formula": "Sc2TeSe2", "space_group": "Immm", "property": "surface energy and band edges", "of": {"face": "(0 1 0)", "termination": "Sc2TeSe2, with Sc2TeSe2 at 2.68 Å beneath it as cut"}, "method": {"name": "r²SCAN+rVV10 on a slab, with HSE06 for the band edges that are marked so", "program": "dft", "known_error": "In our tests on ten faces, ionisation energies were on average 0.4 eV off in HSE06 and 0.8 in r²SCAN, and up to 1.1 and 1.7 too low (MgO), and seven faces' affinities 0.3 and 0.4 eV off on average, and up to 0.9 and 1.2; the surface energy is untested."}, "notes": ["The cut breaks 8.1 Sc–Se (2.69 Å) bonds per nm², for the two new faces together.", "The slab is bare and stoichiometric. A learned potential (PET-OMat) chose its cut and starting positions, from which r²SCAN+rVV10 relaxed it, with its middle held. A reconstruction may have been missed.", "The remaining notes are on the crystal's structure and ground state.", "Without spin–orbit coupling, a narrow gap in r²SCAN+rVV10 of a compound of Sb, Te, Hg or Tl can be too wide as well as too narrow.", "With spin–orbit coupling a gap in r²SCAN+rVV10 is usually too narrow, so it needn't be nearer the real one than the gap without."], "structure": {"cell": {"a": 3.96, "b": 5.354, "c": 12.522}, "sites": [["Sc", "4i", 0, 0, 0.1687], ["Te", "2b", 0, 0.5, 0.5], ["Se", "4j", 0.5, 0, 0.3142]], "relaxed_in": "r²SCAN+rVV10", "starting_structure": "a calculated one, made by putting other elements into a structure from the Materials Project or the Crystallography Open Database and relaxing it with the learned potential PET-OMat", "slab": {"atoms": 40, "thickness_A": 21.4, "surface_cell": {"a": 3.96, "b": 12.52, "gamma": 90.0}}}, "values": {"surface_energy_J_per_m2": 0.49, "ionisation_energy_eV": 5.38, "electron_affinity_eV": 4.49, "ionisation_energy_hse06_eV": 5.55, "electron_affinity_hse06_eV": 4.21, "gap_at_face_eV": 0.9, "tensile_surface_stress_averaged_over_directions_N_per_m": 0.8, "outer_atoms_move_out_from_slab_middle_A": {"Sc": -0.16, "Se": 0.06, "Te": 0.57}}, "ground_state": {"method": "r²SCAN+rVV10", "program": "dft", "energy_above_hull_meV_per_atom": 33, "magnetic_order": "none"}, "notes_on_the_results": {"notes": ["The values leave out spin–orbit coupling, which takes the crystal's gap from 0.90 to 0.75 eV, and can move both band edges."]}, "run_times": {"this_property": ["The learned potential PET-OMat, first guess at the structure, which DFT may not use (5 atoms): 8 s on 4 vCPUs (AMD EPYC).", "The learned potential PET-OMat, screening and relaxations of candidate slabs, 3 runs (at most 128 atoms): from 29 s (1 face) to 2.7 min (14 faces) on 16 vCPUs (AMD EPYC), summing to 3.9 min.", "r²SCAN+rVV10 relaxation in a fixed cell, 6 runs (cell with vacuum): from 16 s (15 atoms, 36 k-points, 5 steps) to 37 s (40 atoms, 12 k-points, 6 steps) on 16 vCPUs (AMD EPYC), summing to 2.7 min.", "r²SCAN+rVV10 single point, 7 runs: from 13 s (10 atoms, 150 k-points) to 27 s (40 atoms, 24 k-points, cell with vacuum) on 16 vCPUs (AMD EPYC), summing to 2.3 min.", "r²SCAN+rVV10 single point, 5 runs: from 13 s (5 atoms, 224 k-points) to 47 s (30 atoms, 10 k-points, cell with vacuum) on 4 vCPUs (AMD EPYC), summing to 1.9 min.", "r²SCAN+rVV10 single point with band energies, 3 runs (cell with vacuum): from 39 s (30 atoms, 25 k-points, bands at 20 k-points) to 45 s (40 atoms, 24 k-points, bands at 21 k-points) on 16 vCPUs (AMD EPYC), summing to 2.1 min.", "r²SCAN+rVV10 single point with band energies, 2 runs (5 atoms, bands at 1 k-point): 8 s (135 k-points) and 8 s (144 k-points) on 4 vCPUs (AMD EPYC).", "HSE06 single point with band energies (5 atoms, 135 k-points, bands at 8 k-points): 21 s on 16 vCPUs (AMD EPYC).", "HSE06 single point, 3 runs (cell with vacuum): from 6.1 min (15 atoms, 15 k-points) to 19 min (30 atoms, 10 k-points) on 16 vCPUs (AMD EPYC), summing to 32 min.", "Together these used 12 vCPU-hours.", "These runs were for 3 cuts of its faces together."]}}